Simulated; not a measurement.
{"material": "amorphous Si₈₀Ti₂₀ oxide", "nominal_atomic_percent": {"O": 66.67, "Si": 26.67, "Ti": 6.67}, "how_its_cells_were_made": "The learned potential PET-MAD-S 1.6 cooled 6 melts of about 102 atoms (starting temperature 4100 to 4500 K) at 90 to 99 K/ps, with its pressure corrected to DFT's, to 45% of their starting temperature, and then to 300 K in a few ps. VASP, in r²SCAN+rVV10 without spin, then relaxed each glass's atoms and volume at 0 K. Springs kept the hot anions from pairing. So fast a quench leaves more disorder than a real glass has, and the composition may really crystallise or unmix.", "cell": "Number 1 of 6. One cell's values scatter about the glass's.", "atoms_in_the_cell": {"O": 68, "Si": 27, "Ti": 7}, "structure": {"method": "A learned potential's quench, last relaxed in r²SCAN+rVV10 by our DFT code.", "cubic_cell_side_angstrom": 11.113, "positions_angstrom": {"O": [[4.24, 7.58, 10.04], [5.64, 4.6, 1.51], [6.5, 8.95, 10.34], [6.76, 1.05, 4.69], [3.64, 9.07, 1.74], [0.03, 2.31, 2.88], [5.13, 8.17, 5.75], [7.75, 1.9, 1.93], [6.07, 10.06, 2.84], [4.99, 1.61, 2.33], [3.68, 3.44, 8.03], [3.13, 0.91, 6.68], [1.16, 4.89, 6.77], [8.44, 2.03, 8.17], [4.87, 1.08, 8.81], [1.88, 7.78, 0.05], [10.05, 0.64, 1.21], [7.79, 3.15, 5.96], [10.21, 7.32, 4.01], [1.68, 0.57, 9.57], [3.45, 5.25, 4.5], [10.94, 6.99, 8.46], [5.36, 2.36, 6.44], [2.5, 7.47, 5.38], [0.39, 8.39, 6.3], [1.49, 2.6, 5.55], [10.5, 4.47, 1.61], [10.25, 0.64, 9.36], [1.37, 0.24, 2.08], [10.02, 6.36, 10.87], [8.03, 5.88, 4.49], [1.29, 0.1, 4.83], [0.58, 0.7, 7.19], [2.4, 5.68, 9.68], [5.7, 6.25, 3.54], [8.13, 1.23, 10.63], [5.82, 2.35, 10.99], [7.93, 10.6, 8.71], [8.61, 10.66, 3.62], [5.83, 5.29, 5.96], [8.81, 8.2, 9.33], [1.51, 6.66, 3.16], [7.93, 8.23, 3.06], [7.39, 9.77, 5.66], [3.88, 5.8, 7.4], [0.86, 2.21, 0.39], [8.0, 10.33, 1.18], [9.05, 0.83, 5.92], [1.4, 9.12, 3.29], [5.31, 10.7, 6.77], [6.28, 3.65, 4.06], [4.57, 0.04, 0.22], [6.57, 6.36, 10.05], [6.63, 8.56, 7.8], [11.1, 4.44, 4.36], [3.49, 10.91, 3.52], [6.42, 4.18, 8.77], [8.64, 6.11, 2.01], [3.31, 2.28, 10.6], [8.2, 4.5, 11.05], [5.73, 7.31, 1.14], [0.27, 9.6, 8.61], [2.21, 7.97, 8.42], [1.3, 3.2, 9.11], [1.86, 4.17, 2.56], [3.57, 6.21, 2.01], [8.68, 5.61, 8.75], [10.28, 3.18, 6.58]], "Si": [[4.64, 0.97, 7.22], [1.91, 10.69, 3.45], [8.76, 6.9, 3.43], [1.78, 2.09, 10.19], [1.66, 1.08, 6.06], [6.54, 5.25, 4.51], [9.35, 5.32, 0.81], [8.67, 0.82, 9.2], [6.06, 9.28, 6.47], [0.3, 1.34, 1.62], [9.61, 6.8, 9.35], [2.68, 7.27, 9.82], [0.27, 3.9, 2.84], [4.64, 1.38, 10.41], [2.61, 5.45, 3.17], [0.45, 0.07, 8.66], [7.98, 0.01, 5.02], [0.44, 3.81, 5.81], [0.69, 8.23, 7.89], [6.5, 2.52, 5.23], [7.49, 9.08, 9.06], [7.65, 9.75, 2.65], [5.24, 6.05, 2.0], [8.97, 2.29, 6.67], [5.72, 7.58, 10.66], [8.47, 0.77, 1.02], [7.45, 5.07, 9.67]], "Ti": [[2.36, 7.98, 1.79], [4.65, 10.87, 2.08], [4.02, 6.66, 5.74], [5.12, 4.35, 7.51], [2.22, 4.55, 8.27], [0.8, 7.83, 4.6], [6.12, 2.76, 1.6]]}}, "density": {"method": "The volume that VASP's r²SCAN+rVV10 gave after the learned potential's quench.", "known_error": "It was 4% from the measured density (root mean square) in 45 oxide glasses and dense films.", "g_per_cm3": 2.64}, "thermal_conductivity": {"method": "Calculated by the harmonic theory of Allen and Feldman, in r²SCAN+rVV10 without spin, by our plane-wave PAW DFT code. That relaxed the cell's atoms again at its volume, to 0.003 eV/Å, and found its force constants by perturbation theory, at 500 eV and Γ. They were interpolated to 4×4×4 wavevectors, with the long-ranged forces of the Born charges. A mode's diffusivity sums its couplings to the others by the heat flux, and we gave that sum's delta function a Gaussian's standard deviation of 1.4 meV, which is four spacings of the lower half of the modes. The modes have Bose–Einstein statistics, and the structure is frozen at every temperature. Anharmonicity, the long free paths of sound waves, any electrons' heat and a film's interfaces are left out.", "known_error": "It usually reads low, and it failed its check on films. For about 55 bulk oxide glasses at room temperature, it gave a median 0.8 of the measured value, and 0.65 to 1.1 for eight in ten. About a quarter of those were measured as diffusivities, which we multiplied by our own heat capacities. For 19 oxide and nitride films the median was 0.8 too, but that range was 0.5 to 1.6, and it predicted the changes between one laboratory's films no better than assuming none. In–Zn and In–Ga–Zn oxides read 0.45 to 0.75, and no oxide of Hf or Zr could be checked. Other temperatures are nearly unchecked, and the cold values can be much lower still, as Si₃N₄'s was at 100 K.", "at_300_k_w_per_m_k": 0.97, "along_x_y_and_z_at_300_k_w_per_m_k": [1.03, 0.879, 1.0], "by_temperature_w_per_m_k": {"100 K": 0.476, "150 K": 0.667, "200 K": 0.8, "250 K": 0.897, "300 K": 0.97, "400 K": 1.07, "500 K": 1.13, "600 K": 1.18}}, "dielectric_response": {"method": "Perturbation theory in r²SCAN+rVV10 by our DFT code, on a shifted 2×2×2 mesh, with the ions' part from the harmonic modes at Γ. One soft mode can dominate that part in a cell.", "known_error": "These weren't themselves checked against measurements. In 356 oxide cells both constants were a median 2% above those of a method in VASP, whose static constant erred by about 25% against measured oxides. That one was 1.6 to 1.8 times too high for five of nine films with much La or Zr, and only 0.4 to 0.6 of the four highest measured constants, those of Nb₂O₅, SrTa₂O₆, LaLuO₃ and a bismuth borate.", "electronic_dielectric_constant": 2.69, "static_dielectric_constant": 5.84, "mean_born_charges_e": {"O": -1.79, "Si": 3.44, "Ti": 4.09}}, "run_times": ["r²SCAN+rVV10 relaxation, perturbation theory with a field and Allen–Feldman sums in our DFT code (102 atoms): 416 s on 16 vCPUs (AMD EPYC)."]}